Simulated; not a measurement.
{"formula": "Ba3Nb5O15", "space_group": "P4/mbm", "property": "phonon-limited electrical resistivity", "method": {"name": "An attempt at harmonic phonons and their coupling to the electrons by linear response in PBEsol, without spin–orbit coupling", "program": "dft", "known_error": "In our tests on 16 compounds, which were without spin–orbit coupling, it gave 0.45 to 1.6 times the measured resistivities, and typically 0.75 times."}, "notes": ["It's in PBEsol since the DFT code's linear response in r²SCAN could have outlasted the time that we give a run."], "caution": "The crystal's structure or ground state is in some doubt; see the notes after the results.", "values": {"resistivity_300K_microohm_cm": null}, "structure": {"cell": {"a": 12.642, "c": 3.987}, "sites": [["Ba", "2a", 0, 0, 0], ["Ba", "4g", 0.1688, 0.6688, 0], ["Nb", "2c", 0, 0.5, 0.5], ["Nb", "8j", 0.0772, 0.2132, 0.5], ["O", "2d", 0, 0.5, 0], ["O", "4h", 0.2804, 0.7804, 0.5], ["O", "8i", 0.0779, 0.2087, 0], ["O", "8j", 0.0071, 0.6565, 0.5], ["O", "8j", 0.0686, 0.86, 0.5]], "relaxed_in": "r²SCAN", "starting_structure": "a calculated one from the Materials Project"}, "ground_state": {"method": "r²SCAN", "program": "dft", "energy_above_hull_meV_per_atom": 1, "magnetic_order": "none"}, "notes_on_the_results": {"notes": ["No value is given. In PBEsol it has an imaginary harmonic phonon, of 3.7i meV at q = (0, 0, 0.5) in the reciprocal axes of the cell that is given. The crystal may distort, or be held by its atoms' own motion, or the functional may be wrong. A mode this small can also come from too few k-points. Over the two modes of that frequency, O has 65% of the atoms' mean square displacement and Ba 35%. That displacement is 72% in the plane of a and b and 28% along c. Of the mean square motion between O and its nearest neighbours (Nb), nearly all is across the bonds. The run stops at the first phonon past about 2.5i meV, so any that it hadn't reached may be more strongly imaginary. There were 2 runs, in which the phonons' mesh, the k-points and the Fermi surface's mesh stood for supercells of the following widths. At 12, 36 and 95 Å, a calculated phonon was imaginary, at 1.9i meV. At 15, 30 and 119 Å, a calculated phonon was imaginary, at 3.7i meV. For the linear response, the crystal was first relaxed again in PBEsol, where its volume is 1.3% smaller.", "The remaining notes are on the crystal's structure and ground state.", "The ground state's Fermi level lies about 0.5 eV above a gap of about 2.3 eV, with 2 electrons between them for every 46 atoms. A functional without exact exchange, or a high symmetry, can spread out a carrier that the real crystal traps."]}, "run_times": {"this_property": ["PBEsol single point (46 atoms, 16 k-points): 27 s on 4 vCPUs (AMD EPYC).", "PBEsol single point (46 atoms, 144 k-points): 25 s on 16 vCPUs (AMD EPYC).", "PBEsol relaxation (46 atoms, 90 k-points, 6 steps): 28 s on 16 vCPUs (AMD EPYC).", "PBEsol DFPT electron–phonon coupling with its ground state, Boltzmann resistivity and Eliashberg equations, stopped early after an imaginary phonon, 2 runs (46 atoms): 37 min (32 k-points, 4-point q-mesh) and 5.3 h (81 k-points, 3-point q-mesh) on 60 vCPUs (Intel Xeon).", "Together these used 359 vCPU-hours."]}}